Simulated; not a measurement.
{"formula": "CdTcO4", "space_group": "C2/c", "property": "band gap", "method": {"name": "HSE06, without phonons or spin–orbit coupling", "program": "dft", "known_error": "In our one test on a magnet of a 4d or 5d metal HSE06's gap was about 2 eV wider than the measured one, and in 44 magnetic insulators of 3d metals it missed by 0.7 eV on average."}, "notes": ["HSE06's band edges were sought on its k-mesh, at points where the ground state's bands lie at or near their edges, and where its own levels pointed to a narrower gap. So a place that symmetry doesn't fix is usually taken from those bands, and is only rough.", "An atomic sphere holds only a third to three quarters of a 4d or 5d ion's spin.", "Coordinates of k are in the reciprocal axes of the conventional cell.", "The remaining notes are on the crystal's structure and ground state.", "r²SCAN can choose the wrong magnetic order, or give one to a crystal that really has none."], "caution": "Some of these results are doubtful; see the notes after them.", "structure": {"cell": {"a": 6.991, "b": 11.345, "c": 4.96, "beta": 131.66}, "sites": [["Cd", "4e", 0, 0.132, 0.25], ["Tc", "4e", 0, 0.6057, 0.25], ["O", "8f", 0.1541, 0.2995, 0.6612], ["O", "8f", 0.2376, 0.4619, 0.1837]], "relaxed_in": "r²SCAN", "starting_structure": "a calculated one from the Open Quantum Materials Database"}, "values": {"band_gap_eV": 1.65, "gap_type": "indirect", "valence_top_at": "zone-boundary point k = (1, 0, −0.5)", "conduction_bottom_at": "near k = (0.56, 0.01, 0.05)", "least_direct_gap_eV": 1.98, "least_direct_gap_at": "near k = (0.47, 0, 0.08)", "sizes_of_the_largest_moments_within_atomic_spheres_μB": {"Tc": 0.43}}, "ground_state": {"method": "r²SCAN", "program": "dft", "energy_above_hull_meV_per_atom": 11, "band_gap_eV": 0.37, "magnetic_order": "antiferromagnetic", "kind_of_order_is_decided_in_this_method": false}, "notes_on_the_results": {"notes": ["HSE06 can hold up moments and open a false gap in a compound of a 4d or 5d metal that is really a metal, as many ruthenates and molybdates are.", "The remaining notes are on the crystal's structure and ground state.", "The crystal's relaxation began in space group I4_1/a with 12 atoms in the primitive cell, and didn't keep that symmetry.", "The magnetic order is undecided, since the states that were compared may fill their orbitals differently."]}, "run_times": {"this_property": ["HSE06 single point with band energies (12 atoms, 48 k-points, bands at 7 k-points, spin-polarised): 65 s on 16 vCPUs (Intel Xeon)."]}}